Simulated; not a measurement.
{"formula": "C6H6NNaO3S", "space_group": "P2_1/c", "property": "spin–orbit splittings at the band edges", "method": {"name": "r²SCAN with spin–orbit coupling", "program": "dft", "known_error": "In our tests on 11 semiconductors with no atom heavier than tellurium, r²SCAN's split-off energies were typically 5% under the measured ones (in Carrier and Wei, arXiv:cond-mat/0403409), while its gaps are usually too narrow, and its spin splittings have had only one test against measurement (Sakano et al., arXiv:1205.3005)."}, "notes": ["The bands, and so the gap, were made self-consistent with spin–orbit coupling, with no atom moved.", "The crystal has an inversion, which with time reversal keeps every level twofold, so no band's spins are split.", "Coordinates of k are in the reciprocal axes of the conventional cell.", "The remaining notes are on the crystal's structure and ground state.", "The gap in r²SCAN+rVV10 is typically 20 to 30% too narrow, by our tests."], "structure": {"cell": {"a": 13.812, "b": 4.894, "c": 11.263, "beta": 98.41}, "sites": [["Na", "4e", 0.054, 0.0163, 0.134], ["C", "4e", 0.2431, 0.4999, 0.8924], ["C", "4e", 0.2557, 0.1759, 0.2969], ["C", "4e", 0.3188, 0.6688, 0.9445], ["C", "4e", 0.3456, 0.1692, 0.2533], ["C", "4e", 0.4081, 0.6682, 0.9017], ["C", "4e", 0.4204, 0.5002, 0.8051], ["O", "4e", 0.0653, 0.6667, 0.8329], ["O", "4e", 0.0888, 0.242, 0.4555], ["O", "4e", 0.1391, 0.7015, 0.043], ["N", "4e", 0.1799, 0.1629, 0.7434], ["H", "4e", 0.1373, 0.0795, 0.7999], ["H", "4e", 0.1965, 0.0245, 0.6826], ["H", "4e", 0.3061, 0.6973, 0.5174], ["H", "4e", 0.3556, 0.1982, 0.6787], ["H", "4e", 0.4673, 0.7027, 0.443], ["H", "4e", 0.4896, 0.4985, 0.7703], ["S", "4e", 0.1257, 0.5327, 0.9353]], "relaxed_in": "r²SCAN+rVV10", "starting_structure": "a measured one from the Crystallography Open Database"}, "values": {"r²SCAN_gap_without_the_coupling_eV": 3.39, "r²SCAN_gap_with_the_coupling_eV": 3.39, "valence_top_at": "near k = (0.12, 0.5, 0.25)", "conduction_bottom_at": "zone-boundary point k = (0.5, 0, 0)", "valence_spin_splitting_meV": 0, "valence_spin_splitting_coefficient_α_eV_Å": 0, "conduction_spin_splitting_meV": 0, "conduction_spin_splitting_coefficient_α_eV_Å": 0}, "ground_state": {"method": "r²SCAN+rVV10", "program": "dft", "energy_above_hull_meV_per_atom": 165, "magnetic_order": "none"}, "notes_on_the_results": {"notes": ["Without the coupling, neither edge is a threefold level that lies clear of the other bands, so no split-off energy is given.", "The remaining notes are on the crystal's structure and ground state.", "Its volume ends 5% smaller than in the measured structure from which it began. The calculation leaves out thermal and zero-point expansion."]}, "run_times": {"this_property": ["r²SCAN single point, 2 runs (72 atoms): 10 s (12 k-points) and 28 s (60 k-points) on 16 vCPUs (AMD EPYC).", "r²SCAN single point with band energies, 2 runs (72 atoms, 12 k-points): 30 s (bands at 42 k-points) and 30 s (bands at 36 k-points) on 16 vCPUs (AMD EPYC).", "r²SCAN+SOC single point with band energies (72 atoms, 12 k-points, with a search for the band edges over many further k-points): 43 s on 16 vCPUs (AMD EPYC).", "Together these used 38 vCPU-minutes."]}}